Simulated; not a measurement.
{"formula": "SrCr(PO4)2", "space_group": "C2/m", "property": "magnetocrystalline anisotropy and orbital moments", "method": {"name": "r²SCAN with spin–orbit coupling, in the projected form, by second variation", "program": "dft", "known_error": "Our tests hardly cover such a crystal, and so don't give its error. r²SCAN has no unique form for spins that can tilt. On 60 random magnets with small cells, in the DFT code but with older PAW data and coarser k-meshes, the spin–orbit part in its multicollinear form, which we trust less, differed from the projected form's by a median of 21%, and had the other sign for 6. In the projected form, second variation came within 10% of self-consistent runs for 56 of the 58 of those that had both."}, "notes": ["These values belong to the calculated collinear order, which may well not be the real one, and another order would have others.", "The anisotropy is for 0 K, and includes the dipolar energy. We haven't tested the orbital moments against measurements.", "An element's sites are numbered as they come in the structure.", "The remaining notes are on the crystal's structure and ground state.", "r²SCAN+U can choose the wrong magnetic order, or give one to a crystal that really has none."], "caution": "Some of these results are doubtful; see the notes after them.", "structure": {"cell": {"a": 7.847, "b": 5.166, "c": 7.358, "beta": 94.75}, "sites": [["Sr", "2a", 0, 0, 0], ["Cr", "2c", 0, 0, 0.5], ["P", "4i", 0.3713, 0, 0.7123], ["O", "4i", 0.2327, 0, 0.5494], ["O", "4i", 0.3074, 0, 0.9], ["O", "8j", 0.0192, 0.2544, 0.3086]], "relaxed_in": "r²SCAN+U (U = 1 eV on Cr)", "starting_structure": "a calculated one from the Open Quantum Materials Database"}, "values": {"anisotropy_constant_MJ_per_m3": 0.17, "anisotropy_energy_meV_per_magnetic_atom": 0.16, "easy_axis": "[1 0 0.85]", "hard_axis": "b", "direction_is_clear_of_the_known_error": null, "spin_magnetisation_T": 0.16, "orbital_moments_μB": {"spins along [1 0 0.85]": {"Cr": -0.048, "O1": 0.004}, "spins along [−0.72 0 1]": {"Cr": -0.03, "O1": 0.001}}}, "ground_state": {"method": "r²SCAN+U", "program": "dft", "energy_above_hull_meV_per_atom": 11, "magnetic_order": "ferromagnetic", "kind_of_order_is_decided_in_this_method": false}, "notes_on_the_results": {"notes": ["These values may be far off, even in sign, since it is an insulator whose Cr has 2 of one spin's d orbitals, and none of the other's, over 80% full.", "Spin–orbit coupling is added to the collinear state by second variation. In r²SCAN the spin moments within atomic spheres are Cr 1.72, O1 −0.06 μB. This calculation leaves out the U, so its moments and gap differ from the ground state's. Without spin–orbit coupling, and on a rough k-mesh, the gap is about 0.2 eV.", "The easiest direction comes out as [1 0 0.85]. Spins along [−0.72 0 1] cost 0.158 meV per magnetic atom more, and along b, the hardest, 0.371. The barrier between the first two is K = 0.170 MJ/m³, to within about 0.002 from the k-points and their smearing. In our tests on insulators semilocal functionals have missed by as much as this K, so which direction is easiest is in some doubt.", "In meV per magnetic atom, the energy along [−0.72 0 1] less that along [1 0 0.85] is made of +0.160 from spin–orbit coupling in second variation and −0.002 from the dipolar fields between the atoms (without a sample's shape). Half the change in each element's spin–orbit energy is Sr +0.000, Cr +0.140, P +0.000, O +0.019. That splits what two elements cause together equally between them, and would add up to the first part if second order were exact.", "Orbital moments are means over a site's atoms, projected on orthogonalised (Löwdin) atomic orbitals, in second variation, and positive where parallel to the atom's spin.", "The anisotropy field 2|K|/M would be 2.73 T and the hardness 2.95, but no field, magnetic hardness or energy product is given as a value where μ₀M is under 0.2 T.", "The dipolar part is summed over the spin density of the run without spin–orbit coupling. It leaves out each atom's field on itself, taking an atom to be all the points that lie nearest to it. With touching spheres as the atoms, it would be −0.005 meV per magnetic atom, in place of −0.002.", "In its projected form, r²SCAN sees the spin density only along the direction that is being tested, so a tilt of the spins away from that direction has no exchange field.", "The finest k-mesh has 864 points, with a smearing of 0.05 eV. The directions are compared by their free energies at that smearing. The PAW data and the cutoff, of 594 eV, are the defaults of the DFT code.", "The remaining notes are on the crystal's structure and ground state.", "The magnetic order is undecided, since the lowest states are too close to rank with confidence.", "The gap depends on the order: in r²SCAN+U and on the same k-points, another state, with opposed spins and no net moment, has a gap that is 0.37 eV wider.", "In our tests on oxides of tetravalent or pentavalent Cr, so narrow a gap in r²SCAN with a U was typically a quarter of HSE06's. So it may be several times too narrow, though the only one that we could set against measurement was too wide."]}, "run_times": {"this_property": ["r²SCAN single point (12 atoms, 108 k-points, spin-polarised): 18 s on 4 vCPUs (Intel Xeon).", "NumPy and SciPy, dipolar sum over the spin density: 6 s on 4 vCPUs (Intel Xeon).", "r²SCAN single point with force-theorem magnetic anisotropy, continued from the converged state (12 atoms, 108 k-points, 864-point k-mesh for the non-self-consistent bands, spin-polarised): 2.2 min on 4 vCPUs (Intel Xeon).", "Together these used 11 vCPU-minutes."]}}